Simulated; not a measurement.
{"formula": "BaRu2O6", "space_group": "Pbam", "property": "orbital make-up of the electronic states", "method": {"name": "r²SCAN, with Löwdin's projections of the states", "program": "our DFT code", "known_error": "In our tests on 61 crystals, our DFT code and VASP agreed within 0.05 eV on a centre and 1 point on a share nine times in ten, but another choice of orbitals often changes a share by 10 to 60% of itself, and typically moves a centre by 0.1 eV, or by 0.3 for an early metal's d and 0.7 for a metal's p."}, "notes": ["Our DFT code projects the states on free atoms' orbitals, made orthogonal by Löwdin's method, and our own script averages over energy, so counts and shares are approximate.", "A shell's centre is the mean energy of the middle 80% of its filled states, over all its element's atoms, and its marks are the means around their 10% and 90% points. Its count includes its share of the bonds, so a formally empty shell has one too.", "What a shell has below the lowest energy that is counted, as in the 2s bands of N, O and F, is left out, so its count can be short.", "Energies are from the valence-band top, and states are counted down to −12 eV, or −17 for Ba 5p. A shell may have gaps between its marks, so its centre is a mean and needn't be a level. Weight in a distant band can pull a mark far out, and the centre too.", "The shares of the highest filled and the lowest empty state are means over any states that are degenerate with them. Those within 0.3 eV can differ, since a flatter band nearby can outweigh that state.", "The rest of the states lies in shells that aren't named, such as most elements' outer s, or in no orbital, as between the atoms. Most metals' empty p shells aren't projected on, so their neighbours' counts and shares take in part of that weight.", "The empty d shell of Ba is projected on for the shares, and not for the counts.", "The d shell of Ba is wide enough to take in part of the neighbours' states, so its weight in the filled states can be too high.", "These states are calculated without spin–orbit coupling, which would split Ba 5p.", "The remaining notes are on the crystal's structure and ground state.", "r²SCAN can choose the wrong magnetic order, or give one to a crystal that really has none."], "caution": "The crystal's structure or ground state is in some doubt; see the notes after the results.", "structure": {"cell": {"a": 6.037, "b": 10.097, "c": 3.815}, "sites": [["Ba", "2a", 0, 0, 0], ["Ru", "4h", 0.0758, 0.3549, 0.5], ["O", "4g", 0.0846, 0.3519, 0], ["O", "4h", 0.1177, 0.7973, 0.5], ["O", "4h", 0.1935, 0.5357, 0.5]], "relaxed_in": "r²SCAN", "starting_structure": "a calculated one from the Open Quantum Materials Database"}, "values": {"filled_shells": {"Ba 5p": {"electrons_per_atom": 5.9, "centre_eV": -11.5, "lower_mark_eV": -11.8, "upper_mark_eV": -9.9}, "Ru 4d": {"electrons_per_atom": 5.6, "centre_eV": -4.71, "lower_mark_eV": -7.3, "upper_mark_eV": -0.8}, "O 2p": {"electrons_per_atom": 4.9, "centre_eV": -3.8, "lower_mark_eV": -6.9, "upper_mark_eV": -1.3}}, "shares_within_0.3_eV_of_the_valence_band_top_percent": {"O 2p": 60, "Ru 4d": 37, "Ba 5d": 2, "the rest": 2}, "shares_within_0.3_eV_of_the_conduction_band_bottom_percent": {"Ru 4d": 61, "O 2p": 33, "Ba 5d": 2, "the rest": 4}, "shares_of_the_highest_filled_state_percent": {"O 2p": 62, "Ru 4d": 36, "Ba 5d": 1, "the rest": 2}, "shares_of_the_lowest_empty_state_percent": {"Ru 4d": 62, "O 2p": 31, "Ba 5d": 3, "the rest": 4}}, "ground_state": {"method": "r²SCAN", "program": "our DFT code", "energy_above_hull_meV_per_atom": 62, "magnetic_order": "antiferromagnetic"}, "notes_on_the_results": {"notes": ["The highest energy at which Ba 5p holds most of the states is −11.20 eV, and the next band begins 2.95 eV above that.", "The remaining notes are on the crystal's structure and ground state.", "The crystal lies 62 meV per atom above another structure of this formula, one built by analogy with a form of SrRu₂O₆, in space group P-31m.", "Without a U, the gap in r²SCAN of a compound with moments on an open d shell can be several times too narrow.", "The ground state leaves out spin–orbit coupling, which is strong on Ru, and can change or remove the moments, and with them the order and any gap."]}, "run_times": {"this_property": ["Our DFT code, r²SCAN single point with density of states, 2 runs (36 atoms, 60 k-points, 432-point k-mesh for the density of states, spin-polarised): 2.5 to 2.9 min each on 16 vCPUs (AMD EPYC).", "Of these, the runs added for the analysis of the shells (methods run: r²SCAN) used 46 vCPU-minutes.", "Of these, the runs added for the analysis of the band edges (methods run: r²SCAN) used 40 vCPU-minutes.", "A calculation may also rest on runs that weren't added for it."]}}